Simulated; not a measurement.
{"formula": "K2HgSe2", "space_group": "C2/m", "property": "refractive index and optical absorption", "method": {"name": "r²SCAN+rVV10 by independent particles, moved to HSE06's gap, without excitons, local fields, phonons or spin–orbit coupling", "program": "dft", "known_error": "In our tests on 54 crystals with direct gaps over 1.2 eV, it missed the refractive index measured below the gap by 3% on average, while Abbe numbers were about a quarter too high, and absorption near the edge was often only half the measured."}, "notes": ["If p, d or f levels of Hg form a band edge, spin–orbit coupling mixes them, which can brighten a weak or forbidden transition, though not one that parity forbids, and can shrink the spread between polarisations.", "The onsets share the error of HSE06's gap. In our tests on 150 semiconductors to which it gave 1 to 4 eV, HSE06 missed the measured gap by 0.3 eV on average, and was up to about 1 eV too narrow in ionic ones.", "The remaining notes are on the crystal's structure and ground state.", "The gap in r²SCAN+rVV10 is typically 20 to 30% too narrow, by our tests."], "caution": "Some of these results are doubtful; see the notes after them.", "values": {"refractive_index_at_long_wavelengths": 2.0, "electronic_permittivity": 4.0, "refractive_index_at_589_nm": 2.11, "refractive_index_at_589_nm_by_polarisation": {"along b": 1.85, "at 16° from a": 1.87, "at 33° from c": 2.52}, "birefringence_at_long_wavelengths": 0.556, "birefringence_at_589_nm": 0.667, "abbe_number": null, "onset_of_direct_absorption_at_1_per_μm_eV": 3.19, "onset_above_band_gap_eV": 0.56, "onset_of_direct_absorption_at_10_per_μm_eV": 4.12, "direct_absorption_at_589_nm_per_μm": 0, "efficiency_of_an_ideal_solar_cell_0.5_μm_thick_by_direct_absorption_percent": 2.9}, "structure": {"cell": {"a": 6.707, "b": 6.602, "c": 8.43, "beta": 106.36}, "sites": [["K", "4i", 0.282, 0, 0.6853], ["Hg", "2a", 0, 0, 0], ["Se", "4i", 0.2177, 0, 0.2835]], "relaxed_in": "r²SCAN+rVV10", "starting_structure": "a calculated one from the Alexandria database"}, "ground_state": {"method": "r²SCAN+rVV10", "program": "dft", "energy_above_hull_meV_per_atom": 22, "magnetic_order": "none"}, "notes_on_the_results": {"notes": ["Every transition is moved up by 0.62 eV, which makes the least direct gap 2.75 eV, as in HSE06. The band gap in HSE06 is 2.62 eV, and without phonons nothing is absorbed between the two.", "The transition across r²SCAN+rVV10's least direct gap, at Γ, is forbidden or nearly so: its Kane energy 2|p|²/m is under 0.01 eV. The first transition at that point whose mean Kane energy is 1 eV or more lies 0.42 eV higher.", "Direct absorption that is under 1 per μm, but can still matter in a thick piece, begins at the least direct gap of 2.75 eV.", "Some polarisation reaches 1 per μm at 3.13 eV, and at 3.66 eV all of them do, a spread of 0.53 eV. The first polarisation lies along b and the last nearly perpendicular to the ab plane, 90° apart.", "Up to 10 eV, the mean ε₂, smoothed by 0.1 eV, has peaks of 5.4 at 4.4 eV, 8.6 at 5.2 eV and 4.6 at 7.3 eV.", "The mean index rises by 0.0909 from 656 to 486 nm, for an Abbe number of 12.2, which doesn't count, since the crystal absorbs at or near those wavelengths.", "Sunlight (AM1.5G) offers 4.8 mA/cm² above the band gap of 2.62 eV, of which a film 500 nm thick on a mirror, with no reflection at its front, absorbs 1.4 by direct transitions. With only the radiative loss of a perfect absorber with that gap, a film's efficiency would be 2.9%.", "Spin–orbit coupling, which is left out, narrows the least direct gap by 0.09 eV, and may move the onsets by as much.", "The remaining notes are on the crystal's structure and ground state.", "The crystal lies 22 meV per atom above another structure of this formula, one from our own calculations in space group Pbam."]}, "run_times": {"this_property": ["HSE06 single point with band energies (5 atoms, 48 k-points, bands at 2 k-points): 10 s on 16 vCPUs (Intel Xeon).", "r²SCAN+rVV10 single point with independent-particle optics (5 atoms, 108 k-points, 67 bands, k·p interpolation between the k-points): 24 s on 4 vCPUs (AMD EPYC).", "r²SCAN+rVV10 single point with independent-particle optics (5 atoms, 108 k-points, 1 k-point for the optics, 11 empty bands): 13 s on 4 vCPUs (AMD EPYC).", "Together these used 5.1 vCPU-minutes."]}}